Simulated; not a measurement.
{"formula": "SrAg3Se3", "space_group": "R-3", "property": "optical response and colour of a metal", "method": {"name": "r²SCAN+rVV10", "program": "dft", "known_error": "In our tests on 21 metals, its reflectance near 633 nm missed the measured one by 4 percentage points in the median, but by 19 to 28 in copper, TiN and AuAl₂, and in an earlier test by 38 in VN."}, "notes": ["The spectrum is that of independent particles, without local fields or spin–orbit coupling. The free electrons' damping isn't calculated, but taken as 0.1 eV. The transitions between bands are smeared by 0.1 eV, and their lifetimes, which would smooth peaks and dips, are left out.", "A reflectance is a flat surface's at normal incidence, and the colour is that of its mirror reflection in daylight. They and ε are means over polarisations. The film is free-standing and has that mean ε, and the sunlight is AM1.5G. The sphere is far smaller than the wavelength, and a value for a range is a mean over photon energy. The dip is the lowest clear local minimum from 390 to 750 nm, and its place is only rough.", "r²SCAN+rVV10 puts the filled d bands of Ag too high, so any transitions from them begin too low, in a true metal by some tenths of an eV.", "The lowest plasmon is taken as the first energy at which ε₁ rises through zero with an ε₂ under 2, or under 5 if that zero is sharp. The strongest peak of energy loss can lie far higher."], "values": {"unscreened_plasma_energy_of_free_electrons_eV": 2.21, "least_unscreened_plasma_energy_over_polarisations_eV": 2.09, "polarisation_of_plasmon_and_onset": "none, as they are those of the mean ε", "lowest_plasmon_eV": 1.48, "interband_onset_eV": null, "width_of_clear_window_above_plasmon_eV": 0.0, "reflectance_percent": {"450 nm": 20, "550 nm": 13, "633 nm": 9, "650 nm": 8}, "permittivity_at_633_nm": {"ε1": 3.4, "ε2": 0.17}, "dip_in_reflectance": {"wavelength_nm": 730, "reflectance_percent": 3}, "interband_ε2": {"0.5 eV": 23, "0.75 eV": 9.5, "1 eV": 4.2, "1.25 eV": 2.2, "1.5 eV": 0.93, "2 eV": 0.09, "3 eV": 1.1, "5 eV": 5.8}, "colour_CIELAB": {"L*": 43, "a*": -3, "b*": -14, "C*": 14}, "sunlight_absorbed_by_an_opaque_piece_percent": 71, "daylight_through_a_10_nm_film_percent": 94, "width_of_hyperbolic_range_eV": 0.0, "absorption_of_a_small_sphere_in_water_um2_per_um3": {"400 to 700 nm": 1.1, "700 to 1350 nm": 19}, "mean_interband_ε2_from_800_to_2500_nm": 6.5}, "structure": {"cell": {"a": 7.476, "c": 21.688}, "sites": [["Ag", "18f", -0.0004, 0.3424, 0.1252], ["Sr", "6c", 0, 0, 0.3335], ["Se", "18f", 0.0002, 0.3266, 0.9181]], "relaxed_in": "r²SCAN+rVV10", "starting_structure": "a calculated one from the Alexandria database"}, "ground_state": {"method": "r²SCAN+rVV10", "program": "dft", "energy_above_hull_meV_per_atom": 100, "magnetic_order": "none"}, "notes_on_the_results": {"notes": ["The free electrons' plasma energy is 2.21 eV (2.3 across c and 2.1 along c). With the transitions between bands, the lowest plasmon lies at 1.48 eV, where the mean ε₁ rises through zero and ε₂, with the free electrons' part, is 1.2. By axis, the lowest plasmons are: 1.59 eV across c and 1.23 eV along c.", "Up to 8 eV, the mean ε₂ of the transitions between bands has local peaks of 9.9 at 4.2 eV and 6.9 at 6.0 eV. It is already over 1 at 0.3 eV, the lowest energy that is looked at, so no onset is given. But it falls under 1 higher up. Counting only energies below 5 eV, it stays there longest from 1.49 eV, and that stretch ends at 2.98 eV. It is over 1 at the plasmon, so no clear window, in which it would stay under 1, opens there.", "At 633 nm, depending on the polarisation, it reflects 7% across c and 13% along c, a contrast of 6 points.", "Between 0.5 and 5 eV, a small sphere of it in water absorbs with its most prominent peak at 1.25 eV, where its cross-section for each volume is 31 μm² per μm³ and ε is −2.8 + 3.1i for the polarisation that absorbs most. The sphere's plasmon needs ε₁ near −3.5 and a small ε₂.", "From 7.20 eV to 8 eV, the highest that is looked at, ε₁ is negative for one polarisation and positive for another, and that is the widest of several such stretches. But to count as hyperbolic it has to be larger in size than ε₂ in both, and no such range is 0.05 eV wide. Within that stretch it comes nearest at 7.40 eV, where ε is 0.89 + 5.2i across c and −1.2 + 6.1i along c."]}, "run_times": {"this_property": ["r²SCAN+rVV10 single point with independent-particle optics (14 atoms, 200 k-points, 223 bands, k·p interpolation between the k-points): 60 s on 16 vCPUs (AMD EPYC)."]}}